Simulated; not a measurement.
{"formula": "Rb2YInCl6", "space_group": "P2_1/c", "property": "refractive index and optical absorption", "method": {"name": "r²SCAN+rVV10 by independent particles, moved to HSE06's gap, without excitons, local fields, phonons or spin–orbit coupling", "program": "dft", "known_error": "In our tests on 54 crystals with direct gaps over 1.2 eV, it missed the refractive index measured below the gap by 3% on average, while Abbe numbers were about a quarter too high, and absorption near the edge was often only half the measured."}, "notes": ["The onsets rest on HSE06's gap, which is too narrow in such halides, and leave out excitons, which lower a real edge and so take back part of that error. In our tests on five, that gap lay from 1.5 eV under the measured edge of absorption to 0.3 above it.", "Coordinates of k are in the reciprocal axes of the conventional cell.", "The remaining notes are on the crystal's structure and ground state.", "The gap of a halide in r²SCAN+rVV10 is typically 25 to 35% too narrow, by our tests."], "values": {"refractive_index_at_long_wavelengths": 1.76, "electronic_permittivity": 3.1, "refractive_index_at_589_nm": 1.8, "refractive_index_at_589_nm_by_polarisation": {"at 8° from a": 1.8, "nearly perpendicular to the ab plane": 1.81, "along b": 1.81}, "birefringence_at_long_wavelengths": 0.012, "birefringence_at_589_nm": 0.012, "abbe_number": 23, "onset_of_direct_absorption_at_1_per_μm_eV": 4.41, "onset_above_band_gap_eV": 0.09, "onset_of_direct_absorption_at_10_per_μm_eV": 4.55, "direct_absorption_at_589_nm_per_μm": 0, "efficiency_of_an_ideal_solar_cell_0.5_μm_thick_by_direct_absorption_percent": 0.0}, "structure": {"cell": {"a": 7.343, "b": 8.146, "c": 12.68, "beta": 122.44}, "sites": [["Rb", "4e", 0.2883, 0.084, 0.7509], ["Y", "2a", 0, 0, 0], ["In", "2d", 0.5, 0, 0.5], ["Cl", "4e", 0.1128, 0.044, 0.2329], ["Cl", "4e", 0.2216, 0.7223, 0.0623], ["Cl", "4e", 0.344, 0.1672, 0.0467]], "relaxed_in": "r²SCAN+rVV10", "starting_structure": "a calculated one from the Alexandria database"}, "ground_state": {"method": "r²SCAN+rVV10", "program": "dft", "energy_above_hull_meV_per_atom": 35, "magnetic_order": "none"}, "notes_on_the_results": {"notes": ["Every transition is moved up by 0.63 eV, which makes the least direct gap 4.33 eV, as in HSE06. That is also its band gap, to within 0.02 eV.", "The transition across r²SCAN+rVV10's least direct gap, at the zone-boundary point k = (0.5, 0, 0), is weak: its Kane energy 2|p|²/m is 0.04 eV, as a mean over polarisations. The first transition at that point whose mean Kane energy is 1 eV or more lies 0.10 eV higher.", "The polarisations' onsets lie close together: their spread, from where one reaches 1 per μm to where all do, is 0.06 eV.", "Up to 11 eV, the mean ε₂, smoothed by 0.1 eV, has peaks of 3.2 at 4.9 eV, 2.1 at 5.8 eV, 3.9 at 7.0 eV and 3.8 at 10.1 eV."]}, "run_times": {"this_property": ["HSE06 single point with band energies (20 atoms, 12 k-points, bands at 8 k-points): 23 s on 16 vCPUs (AMD EPYC).", "r²SCAN+rVV10 single point with independent-particle optics (20 atoms, 36 k-points, 205 bands, k·p interpolation between the k-points): 32 s on 16 vCPUs (AMD EPYC).", "r²SCAN+rVV10 single point with independent-particle optics (20 atoms, 36 k-points, 1 k-point for the optics, 63 empty bands): 16 s on 16 vCPUs (AMD EPYC).", "Together these used 19 vCPU-minutes."]}}